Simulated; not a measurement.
{"film": "amorphous In–Ga–Zn oxide (In:Ga:Zn = 5:1:3)", "defect": "an oxygen vacancy", "method": "Plane-wave PAW DFT in VASP 6.6.1, with the potentials In_d, Ga_d_GW, Zn, O and H, at 450 eV, in a periodic amorphous cell of about 72 metal atoms, made self-consistent at the one k-point (¼, ¼, ¼). Each run begins with a rough one in PBEsol, which in a charged cell gives a BRMIX warning, as it starts from neutral atoms. Every run is a single point at a structure that r²SCAN relaxed in our DFT code, in a cell that a learned potential had quenched. A defect's structure is a minimum from a search about one site. It needn't be the lowest there, nor its charge the stable one. The cell has one defect for about 100 O, and a uniform background cancels any charge. Its O are matched to the perfect film's by the least movement, which also names any vacant site, and a distance from the defect is from the nearest of that site and its H. r²SCAN and LAK are meta-GGAs, and HSE06 is a screened hybrid. A shift is a core electron's binding energy, as XPS sees it, less its element's mean in the perfect cell. An initial-state shift has no hole, and is that of the depth of r²SCAN's 1s level, for the metals too. A shift with the hole comes from the cost in total energy of taking an electron from one atom's O 1s, In 3d, Ga 2p or Zn 2p shell and out of the cell, while the valence electrons relax, without spin, and the atoms and the other core electrons are held. That cost less the 1s level's depth is set against its mean over eight O, or two atoms of that metal, drawn at random from the perfect cell, and the difference is added to the initial-state shift. A defect's cell is aligned with the perfect one on the levels of the half of the atoms that lie furthest from the defect. The atoms described are any hydroxyl's O, the nearest metal to any H on metal and, where electrons are trapped, the nearby metal or pair of metals whose spheres gain most s electrons in r²SCAN. Beside an H, those must also match the metals that hold the electrons in our DFT code. If that leaves no O or no metal, the most changed one is added, which is that within 4 Å whose 1s level the defect moves most, up or down. In, Ga and Zn count as bonded to O within 2.65, 2.35 and 2.5 Å, and to H within 2.45, 2.2 and 2.25, and H to O within 1.3.", "film's_making": "The film is modelled by 6 cubic, periodic and stoichiometric cells of 168 atoms, with no surface and no hydrogen of their own. A learned potential cooled each from a melt, at 10 K/ps from 1,900 to 700 K, at no pressure. 2 more of this film's cells were dropped for beginning to crystallise. r²SCAN relaxed the cells to zero pressure, though a cube keeps a shear stress of about 1 GPa, and aged them: it put a vacancy (neutral, and +2) or a proton at each O, or a hydride beside each metal atom, relaxed, undid that and relaxed again, and kept any form that was over 0.04 eV lower with no O–O or metal–metal bond. A wider search can still find lower ones. A sputtered or ALD film isn't made so, and its structure may differ.", "known_errors": "An initial-state shift can have the wrong sign beside a defect: in our first 450 or so defects, r²SCAN's hole added 0.4 to 1.0 eV at a hydroxyl, and took 0.3 to 1.0 eV from a metal with trapped electrons, 0.2 ± 0.1 from a hydride's metal and 0.1 ± 0.2 from an O beside a vacancy. Beside a charged defect that was alone, with no free carriers, the shifts would be roughly 0.2 eV higher for each positive charge and lower for each negative one, which can be 100% of them, and that isn't added. The few drawn atoms leave the zero of the shifts with a hole unsure by about 0.04 eV, or 8% of a shift of 0.5 eV. In five defects' cells, a cutoff of 600 eV or four k-points moved r²SCAN's shifts by at most 0.01 eV, or 2% of their mean size. Between gases, such shifts were within about 5% of those of PySCF with all electrons, though each metal had only two or three gases. No larger cell was tried, and no second code has repeated a film.", "lab_check": "Against hydroxyls' measured O 1s shifts in eight crystalline hydroxides and oxyhydroxides, r²SCAN's were 14% (0.16 eV) off on average, mostly too small, which passes our bar of 25%. LAK's and HSE06's were 12% off. In amorphous InGaZnO₄, ZnGa₂O₄ and ZnAl₂O₄, seven separations of O 1s from a metal's line, less the same in that metal's own oxide, were 92% (0.23 eV) off in r²SCAN, which misses that bar, though the sources themselves scatter by 0.1 to 0.3 eV. The shifts of metal–metal bonds in GaSe and InSe had the right sign and were 33% too small, but are too few for a test. No shift at a vacancy or a hydride was checked.", "series": "XPS shifts: oxygen vacancies in amorphous In–Ga–Zn oxide (In:Ga:Zn = 5:1:3)", "cell": {"name": "cell 4, site 110", "atoms_with_no_defect": "In40 Ga8 Zn24 O96", "side_Å": 13.02, "film's_density_g/cm³": 6.31}, "charge": "+2", "metals_about_the_vacant_site_in_the_perfect_film": "In3Zn", "atoms_within_4_Å_of_the_defect_or_described_below,_by_their_numbers_in_this_cell,_xyz_in_Å": "the vacant site: 0.00 0.00 0.00; In 3: 1.44 -1.62 -0.70; O 93: 0.92 -0.28 -2.15; In 37: -1.17 -1.35 2.02; Zn 48: 0.29 2.06 1.72; O 157: 0.05 0.38 2.68; O 88: 2.60 -0.52 0.59; In 8: -0.81 0.71 -2.60; O 72: 0.77 -2.24 1.63; O 159: -0.09 -2.99 -0.77; O 108: 1.65 2.62 0.54; O 89: -2.57 -1.86 0.53; O 166: -2.40 1.48 -1.58; O 79: 0.02 2.69 -1.89; O 135: -1.58 2.61 1.37; In 14: 1.84 -0.70 2.77; O 116: -1.85 -1.34 -2.73; In 28: -2.09 -2.85 -1.28; O 109: -2.87 -0.03 2.45; In 15: -1.71 3.32 -0.66", "about_this_form": ["The film doesn't go back once this defect is undone, so its changes include a lasting rearrangement."], "atoms": [{"line": "O 1s of atom 93", "is": "the most changed O within 4 Å", "neighbours_(and_how_many_O_each_metal_has)": "In at 2.04 Å (5 O), In at 2.04 Å (5 O), In at 2.13 Å (6 O)", "from_the_defect_Å": 2.35, "in_the_perfect_film": "In at 2.10 Å (5 O), In at 2.12 Å (6 O), Zn at 2.13 Å (5 O), In at 2.14 Å (6 O)", "moved_from_there_Å": 0.63, "initial-state_shift_in_r²SCAN_eV": -0.49, "of_which_the_change_from_the_perfect_film_eV": -0.6, "shift_with_the_hole_eV": {"r²SCAN": -0.48, "LAK": -0.48, "HSE06": -0.47}}, {"line": "In 3d of atom 3", "is": "the most changed metal within 4 Å", "neighbours": "O at 2.04, 2.05, 2.05, 2.24 and 2.51 Å; nearest metal Ga at 3.22 Å", "from_the_defect_Å": 2.28, "in_the_perfect_film": "O at 2.11, 2.12, 2.12, 2.13, 2.24 and 2.33 Å; nearest metal In at 3.11 Å", "moved_from_there_Å": 0.3, "initial-state_shift_in_r²SCAN_eV": 0.21, "of_which_the_change_from_the_perfect_film_eV": 0.6, "shift_with_the_hole_eV": {"r²SCAN": 0.16, "LAK": 0.14, "HSE06": 0.19}}], "other_atoms_within_4_Å": {"columns": "the atom (and its neighbours), its distance from the defect in Å, its initial-state shift in r²SCAN, and the change in that from the perfect film, in eV", "rows": ["In 37 (5 O) 2.69 0.30 0.19", "Zn 48 (4 O) 2.69 0.09 0.15", "O 157 (In2Zn2) 2.71 0.52 0.30", "O 88 (In3, was In4) 2.72 -0.18 0.42", "In 8 (5 O) 2.82 -0.02 -0.27", "O 72 (In3Ga) 2.88 0.23 0.46", "O 159 (In3, was In3Ga) 3.08 -0.26 -0.23", "O 108 (In2Zn2) 3.14 -0.06 0.08", "O 89 (In2Ga) 3.22 0.03 0.15", "O 166 (In3) 3.24 -0.42 -0.06", "O 79 (In3Zn) 3.29 0.22 -0.19", "O 135 (In3Zn) 3.34 0.15 -0.10", "In 14 (6 O, was 5 O) 3.40 0.25 0.04", "O 116 (In2Zn2) 3.56 -0.01 -0.33", "In 28 (5 O) 3.76 0.19 -0.22", "O 109 (In2GaZn) 3.77 0.09 -0.31", "In 15 (6 O) 3.79 0.06 -0.13"]}, "initial-state_shifts_in_r²SCAN_of_the_cell's_95_O": {"mean_change_from_the_perfect_film_of_the_12_within_4_Å_eV": -0.03, "greatest_eV": {"here": 0.8, "at_the_same_sites_in_the_perfect_film": 0.92}, "number_over_+0.8_eV": {"here": 0, "at_the_same_sites_in_the_perfect_film": 1}}, "rough_addition_to_the_shifts_beside_the_defect_if_it_were_alone,_with_no_background_or_free_carriers,_as_a_point_charge_in_the_film's_calculated_static_permittivity_eV": 0.36, "mean_seconds_for_one_hole_on_16_vCPUs,_with_the_last_two_starting_from_r²SCAN's_orbitals": {"the start in PBEsol": 300, "r²SCAN": 458, "LAK": 544, "HSE06": 2850}, "run_times": ["r²SCAN ground state, with core levels and field gradients, in VASP, 2 runs (167 to 168 atoms): 646 to 676 s each on 16 vCPUs (AMD EPYC, Intel Xeon).", "single points with a core hole in r²SCAN, then LAK, then HSE06, in VASP, 2 runs (167 atoms): 3,543 to 4,766 s each on 16 vCPUs (AMD EPYC).", "LAK ground state, with core levels and field gradients, in VASP (167 atoms): 630 s on 16 vCPUs (Intel Xeon).", "HSE06 ground state, with core levels and field gradients, in VASP (167 atoms): 2,443 s on 16 vCPUs (Intel Xeon)."]}